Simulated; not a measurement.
{"formula": "Mg2CdZnS4", "space_group": "I-42m", "property": "elastic stiffness", "method": {"name": "r²SCAN, from the stresses under strains of about 1% with the atoms relaxed, at 0 K", "program": "dft", "known_error": "In our tests of r²SCAN on semiconductors and insulators without moments, the bulk modulus was typically 6% from the measured one (167 crystals), and the shear modulus 4%, mostly too high (57)."}, "notes": ["The constants are the independent ones, in Voigt's notation, with x along a and y in the plane of a and b.", "The first three moduli are a polycrystal's, as Hill's means of Reuss's and Voigt's bounds, and they give the sound speeds and the Debye temperature. The hydrostatic bulk modulus is a single crystal's, in the limit of zero pressure. The minimum conductivity is Cahill's estimate of what vibrations alone would carry in the same solid fully disordered, at high temperature, and isn't the crystal's.", "An elastically stable crystal can still have unstable vibrations.", "The remaining notes are on the crystal's structure and ground state.", "The gap in r²SCAN is typically 20 to 30% too narrow, by our tests."], "values": {"bulk_modulus_GPa": 64.0, "shear_modulus_GPa": 22.7, "young_modulus_GPa": 60.8, "poisson_ratio": 0.34, "elastically_stable": true, "elastic_constants_GPa": {"C11": 82.6, "C12": 56.1, "C13": 55.3, "C33": 78.4, "C44": 33.1, "C66": 33.5}, "density_g_per_cm3": 3.28, "hydrostatic_bulk_modulus_GPa": 64.0, "bulk_modulus_bounds_GPa": [64.0, 64.1], "shear_modulus_bounds_GPa": [20.3, 25.1], "universal_anisotropy_index": 1.2, "bulk_over_shear_modulus": 2.83, "young_moduli_along_x_y_z_GPa": [36.9, 36.9, 34.3], "linear_compressibilities_along_x_y_z_per_TPa": [4.86, 4.86, 5.91], "longitudinal_sound_speed_km_per_s": 5.36, "transverse_sound_speed_km_per_s": 2.63, "mean_sound_speed_km_per_s": 2.95, "debye_temperature_K": 312, "minimum_lattice_thermal_conductivity_W_per_m_K": 0.74}, "structure": {"cell": {"a": 5.669, "c": 11.184}, "sites": [["Mg", "4d", 0, 0.5, 0.25], ["Cd", "2a", 0, 0, 0], ["Zn", "2b", 0, 0, 0.5], ["S", "8i", 0.2348, 0.2348, 0.3748]], "relaxed_in": "r²SCAN", "starting_structure": "a calculated one from the Alexandria database"}, "ground_state": {"method": "r²SCAN", "program": "dft", "energy_above_hull_meV_per_atom": 22, "magnetic_order": "none"}, "run_times": {"this_property": ["r²SCAN relaxation in a fixed cell for the elastic constants, 2 runs (8 atoms, 5×5×5 k-mesh, 4 steps): 12 to 26 s each on 16 vCPUs.", "r²SCAN relaxation in a fixed cell for the elastic constants, 3 runs (8 atoms, 5×5×5 k-mesh): from 10 s (1 step) to 25 s (4 steps) on 4 vCPUs, summing to 48 s.", "Together these used 13 vCPU-minutes."]}}